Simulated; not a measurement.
{"material": "amorphous SiO₂/largely crystalline HfO₂ with an oxide layer of 75% Lu and 25% Ca", "family": "dipole layers between amorphous silica and largely crystalline hafnia", "design": {"dopant": "Ca", "codopant": "Lu", "share": 75}, "added_cations_1e14_per_cm2": {"Ca": 1.81, "Lu": 5.44}, "method": "Learned potentials made this structure. NEP89 quenched the two films, and PET-MAD relaxed them, and then, with every mass set to 25 u, melted the middle of the stack at 5000 K, held it at 3200 K for 4.5 ps, cooled it to 1400 K in 9 ps and then to 100 K, and relaxed it. r²SCAN at 500 eV (PAW, Γ point, dipole correction) then relaxed it for up to 12 steps, towards 0.12 eV/Å. Atoms tagged 0 stayed where the potentials put them, and those tagged 2 moved as one body. The undoped stacks' and crystalline oxides' values were calculated beforehand in the DFT code, with the same PAW files. A threshold shift is the vacuum step of a blank, which is the same stack with a layer of HfO₂, less this stack's.", "check_against_measurements": "This method missed its check: for six elements, differences between mean shifts were 0.32 V off, where 0.25 was allowed and predicting no change gives 0.44. That supports a large change's direction, and not its size. The other quantities are unchecked. No measured shift was compared for Ca. No measured shift was compared for Lu.", "limits": "There is no silicon channel, gate metal or fixed charge, and the layer was put at the interface by hand. The potentials have no explicit long-range electrostatics. PET-MAD's energies favour large dipoles more than r²SCAN's do, so it probably exaggerates differences between layers. The slab's free faces can set its gap. The melt's height is fixed by an assumed volume for each oxide, which the added thickness mostly repeats.", "note": "This is one small glass. Its step scatters from glass to glass by 0.6 to 1.2 V, depending on the layer, so only the mean of many is a prediction. A state's shares are as the DFT code divides it among the atoms, and another division would give other shares.", "zero_of_the_shifts": "The blank only adds HfO₂ to HfO₂, which should shift nothing, yet its vacuum step lies 0.26 ± 0.05 V from that of the stack with no layer, for an unknown cause. So the zero of these shifts is unsure by about that much, and those from the blank were mostly more negative than the measured ones.", "threshold_shift_of_all_cells_V": {"mean": -0.442, "standard_error": 0.078, "cells": 128, "mean_from_the_stack_with_no_layer": -0.178}, "r2SCAN": {"vacuum_step_hafnia_less_silica_eV": -1.855, "slab_gap_eV": 3.617, "highest_filled_state_shares": {"Si": 0.04, "O": 0.93, "Hf": 0.0, "Lu": 0.03, "Ca": 0.0}, "lowest_empty_state_shares": {"Si": 0.0, "O": 0.4, "Hf": 0.6, "Lu": 0.0, "Ca": 0.0}, "threshold_shift_V": 0.25, "largest_force_left_eV_per_angstrom": 0.113, "dopants": {"Ca": {"effective_coordination_number": 4.72, "oxygen_bond_angstrom": 2.381, "share_of_its_oxygens_on_Si": 0.45, "share_of_its_oxygens_on_Hf": 0.55}, "Lu": {"effective_coordination_number": 5.09, "oxygen_bond_angstrom": 2.191, "share_of_its_oxygens_on_Si": 0.48, "share_of_its_oxygens_on_Hf": 0.48}}, "Si_O_Si_bridges": 40, "oxygens_on_one_Si": 16, "O_O_bonds": 0}, "structure_from_the_learned_potentials": {"cell_angstrom": [10.5, 10.5, 29.0], "elements": "Si Si O O Si O O Si O Si Si Si O O O O Si Si O O O O Si O O O O O Si O Si O O O O O Si O Si O Si O O O O O O O O O Si O Si Si Si Si O Si O O O O O Si Si O O O O O O Si O Hf O Hf O O O O O O O O O Hf O Hf Hf O O O O O O Hf Hf O Hf Hf O O O O O O Hf Hf O Hf Hf Hf O O Hf O Hf O O Hf O Hf O O Hf Hf O Hf O O O O O O Hf O O O O Hf O Hf O O O Lu Ca O Lu O O O Lu O O O Ca Lu O Lu O O Lu", "tags": "0110000100011010001011010101101001010110101110000001011100011110110101012221211111212112122112121111211222211121222122222222121122211122112211111111111111111111111", "positions_angstrom": [[4.136, 7.156, 6.276], [6.377, 2.15, 11.337], [5.838, 2.743, 12.746], [8.192, 3.64, 8.594], [0.783, 10.255, 5.928], [3.46, 0.611, 8.96], [5.888, 6.121, 8.494], [3.46, 5.344, 12.346], [10.328, 5.417, 7.872], [1.398, 2.364, 6.421], [1.23, 7.497, 5.847], [4.539, 7.406, 14.088], [10.12, 2.912, 10.105], [1.045, 3.868, 5.997], [2.77, 2.847, 10.456], [9.166, 0.664, 8.793], [3.33, 0.616, 7.352], [4.938, 7.411, 8.891], [0.113, 6.156, 14.257], [4.761, 0.127, 6.813], [0.404, 9.706, 14.075], [5.295, 6.96, 15.488], [5.347, 4.935, 7.472], [3.151, 0.296, 11.628], [4.253, 4.158, 8.381], [7.536, 7.83, 11.033], [7.31, 9.97, 7.029], [1.474, 6.476, 9.689], [8.906, 7.03, 10.771], [4.71, 5.647, 6.156], [8.716, 3.742, 10.1], [0.608, 2.029, 7.802], [0.932, 1.259, 5.292], [0.998, 0.686, 10.076], [3.703, 7.352, 7.834], [4.163, 4.899, 10.957], [5.804, 9.42, 7.097], [5.423, 2.678, 10.151], [5.436, 2.372, 14.27], [8.168, 1.87, 6.647], [10.48, 1.573, 9.219], [9.794, 10.191, 6.524], [7.776, 9.798, 13.697], [1.065, 1.827, 14.122], [4.191, 7.414, 10.3], [0.265, 6.257, 5.403], [1.03, 7.616, 7.476], [5.348, 8.243, 6.029], [2.071, 10.156, 6.946], [5.714, 8.797, 8.601], [7.937, 3.423, 7.02], [8.79, 5.291, 10.734], [8.584, 0.428, 7.271], [2.508, 0.046, 10.206], [4.07, 3.598, 9.942], [2.557, 7.403, 10.469], [6.418, 3.913, 6.844], [10.377, 4.962, 6.31], [2.784, 7.264, 5.419], [2.12, 8.924, 10.201], [9.94, 7.211, 11.978], [5.388, 3.737, 15.17], [3.943, 1.788, 14.23], [0.256, 6.779, 8.641], [0.312, 0.59, 14.864], [4.636, 5.991, 13.259], [2.973, 2.084, 6.723], [9.485, 7.462, 9.32], [0.846, 8.879, 5.076], [7.803, 2.942, 11.159], [8.918, 4.305, 6.066], [7.712, 0.161, 15.057], [3.527, 0.343, 23.86], [10.147, 7.34, 22.396], [6.013, 2.091, 22.096], [8.646, 5.662, 19.799], [6.01, 5.59, 22.103], [4.699, 7.371, 20.339], [0.801, 0.476, 16.428], [7.432, 3.997, 19.73], [7.542, 7.261, 19.509], [4.324, 0.368, 20.105], [0.762, 9.089, 22.104], [9.965, 7.362, 20.34], [0.759, 5.591, 22.109], [6.637, 5.337, 15.173], [6.514, 0.537, 11.394], [2.234, 2.091, 23.488], [6.711, 9.23, 12.205], [8.775, 3.839, 23.864], [8.736, 2.096, 21.9], [7.178, 2.207, 17.909], [9.661, 2.015, 18.292], [3.489, 2.098, 21.904], [5.166, 8.586, 13.189], [10.146, 3.84, 22.393], [3.496, 2.229, 19.698], [7.496, 6.427, 13.781], [0.654, 7.672, 18.659], [8.274, 1.934, 19.741], [6.012, 9.09, 22.101], [9.68, 9.095, 18.288], [7.341, 4.793, 17.012], [3.487, 9.088, 21.907], [3.525, 3.84, 23.862], [8.733, 5.59, 21.908], [2.233, 5.589, 23.493], [3.609, 8.973, 19.634], [7.243, 0.167, 19.643], [0.386, 0.305, 18.344], [2.232, 9.089, 23.491], [0.604, 3.602, 18.666], [8.775, 0.343, 23.854], [8.774, 7.34, 23.866], [7.482, 9.089, 23.489], [8.288, 4.098, 14.648], [10.15, 0.341, 22.387], [6.334, 3.839, 23.914], [3.484, 5.59, 21.906], [7.484, 2.091, 23.484], [3.524, 7.34, 23.861], [4.9, 0.341, 22.39], [6.336, 0.342, 23.914], [1.084, 3.839, 23.92], [3.756, 5.618, 19.776], [7.482, 5.589, 23.491], [4.277, 8.961, 17.835], [5.985, 3.855, 18.265], [1.087, 0.341, 23.914], [1.084, 7.342, 23.924], [6.334, 7.341, 23.916], [9.924, 3.807, 20.259], [1.696, 1.796, 18.9], [2.532, 7.036, 19.038], [4.896, 3.84, 22.389], [8.736, 9.086, 21.906], [4.816, 3.811, 20.228], [4.756, 5.498, 18.072], [0.762, 2.092, 22.101], [4.896, 7.338, 22.39], [4.511, 2.396, 18.012], [8.393, 9.046, 19.843], [9.78, 0.368, 20.248], [6.609, 1.427, 14.936], [3.023, 7.717, 14.584], [8.634, 2.868, 16.333], [5.806, 0.272, 17.707], [2.336, 4.144, 19.526], [1.048, 7.844, 13.488], [1.164, 7.605, 16.778], [0.172, 3.611, 16.67], [2.472, 6.733, 11.993], [3.439, 7.072, 16.765], [2.653, 4.213, 13.132], [7.389, 9.958, 16.418], [10.236, 5.686, 18.384], [2.619, 3.22, 15.445], [2.531, 2.074, 12.514], [1.661, 9.449, 19.193], [0.471, 5.686, 16.2], [9.161, 1.035, 15.105], [2.447, 5.207, 16.379], [9.07, 5.363, 13.146]]}, "structure_after_r2SCAN": {"cell_angstrom": [10.5, 10.5, 29.0], "elements": "Si Si O O Si O O Si O Si Si Si O O O O Si Si O O O O Si O O O O O Si O Si O O O O O Si O Si O Si O O O O O O O O O Si O Si Si Si Si O Si O O O O O Si Si O O O O O O Si O Hf O Hf O O O O O O O O O Hf O Hf Hf O O O O O O Hf Hf O Hf Hf O O O O O O Hf Hf O Hf Hf Hf O O Hf O Hf O O Hf O Hf O O Hf Hf O Hf O O O O O O Hf O O O O Hf O Hf O O O Lu Ca O Lu O O O Lu O O O Ca Lu O Lu O O Lu", "tags": "0110000100011010001011010101101001010110101110000001011100011110110101012221211111212112122112121111211222211121222122222222121122211122112211111111111111111111111", "positions_angstrom": [[4.136, 7.156, 6.276], [6.372, 2.161, 11.299], [5.711, 2.7, 12.681], [8.192, 3.64, 8.594], [0.783, 10.255, 5.928], [3.46, 0.611, 8.96], [5.888, 6.121, 8.494], [3.516, 5.419, 12.339], [10.328, 5.417, 7.872], [1.398, 2.364, 6.421], [1.23, 7.497, 5.847], [4.517, 7.58, 14.037], [10.097, 2.914, 10.108], [1.045, 3.868, 5.997], [2.79, 2.892, 10.487], [9.166, 0.664, 8.793], [3.33, 0.616, 7.352], [4.938, 7.411, 8.891], [0.154, 6.36, 14.209], [4.761, 0.127, 6.813], [0.42, 9.884, 14.094], [5.26, 7.164, 15.452], [5.347, 4.935, 7.472], [3.132, 0.335, 11.644], [4.253, 4.158, 8.381], [7.511, 7.875, 10.981], [7.31, 9.97, 7.029], [1.461, 6.49, 9.699], [8.89, 7.101, 10.709], [4.71, 5.647, 6.156], [8.71, 3.77, 10.102], [0.608, 2.029, 7.802], [0.932, 1.259, 5.292], [0.993, 0.7, 10.072], [3.703, 7.352, 7.834], [4.23, 4.921, 10.97], [5.804, 9.42, 7.097], [5.428, 2.668, 10.102], [5.431, 2.49, 14.267], [8.168, 1.87, 6.647], [10.471, 1.584, 9.217], [9.794, 10.191, 6.524], [7.803, 9.941, 13.725], [1.086, 1.993, 14.12], [4.183, 7.426, 10.293], [0.265, 6.257, 5.403], [1.03, 7.616, 7.476], [5.348, 8.243, 6.029], [2.071, 10.156, 6.946], [5.714, 8.797, 8.601], [7.937, 3.423, 7.02], [8.809, 5.341, 10.72], [8.584, 0.428, 7.271], [2.504, 0.075, 10.214], [4.092, 3.62, 9.946], [2.554, 7.42, 10.461], [6.418, 3.913, 6.844], [10.377, 4.962, 6.31], [2.784, 7.264, 5.419], [2.108, 8.947, 10.249], [9.935, 7.353, 11.898], [5.392, 3.923, 15.044], [3.957, 1.867, 14.364], [0.256, 6.779, 8.641], [0.326, 0.774, 14.874], [4.668, 6.152, 13.229], [2.973, 2.084, 6.723], [9.467, 7.495, 9.253], [0.846, 8.879, 5.076], [7.768, 3.009, 11.17], [8.918, 4.305, 6.066], [7.738, 0.337, 15.066], [3.437, 0.646, 23.848], [10.056, 7.644, 22.384], [5.923, 2.395, 22.084], [8.601, 5.963, 19.782], [5.92, 5.894, 22.091], [4.629, 7.667, 20.332], [0.816, 0.698, 16.439], [7.375, 4.306, 19.698], [7.494, 7.551, 19.465], [4.247, 0.671, 20.093], [0.671, 9.392, 22.092], [9.901, 7.664, 20.324], [0.669, 5.895, 22.097], [6.598, 5.555, 15.084], [6.583, 0.556, 11.355], [2.144, 2.395, 23.476], [6.788, 9.289, 12.224], [8.685, 4.143, 23.853], [8.646, 2.4, 21.888], [7.101, 2.477, 17.914], [9.594, 2.298, 18.275], [3.399, 2.402, 21.892], [5.173, 8.75, 13.149], [10.056, 4.144, 22.381], [3.428, 2.534, 19.673], [7.502, 6.661, 13.734], [0.596, 7.961, 18.62], [8.211, 2.22, 19.728], [5.921, 9.393, 22.089], [9.632, 9.392, 18.269], [7.251, 5.025, 16.942], [3.397, 9.392, 21.895], [3.434, 4.144, 23.85], [8.643, 5.893, 21.896], [2.142, 5.893, 23.481], [3.538, 9.266, 19.622], [7.19, 0.447, 19.627], [0.338, 0.597, 18.345], [2.142, 9.393, 23.479], [0.538, 3.888, 18.654], [8.685, 0.647, 23.843], [8.684, 7.644, 23.854], [7.391, 9.393, 23.477], [8.26, 4.306, 14.603], [10.059, 0.645, 22.376], [6.244, 4.143, 23.902], [3.394, 5.893, 21.894], [7.393, 2.395, 23.473], [3.434, 7.643, 23.849], [4.809, 0.645, 22.378], [6.246, 0.646, 23.902], [0.994, 4.143, 23.908], [3.686, 5.917, 19.762], [7.391, 5.893, 23.479], [4.224, 9.227, 17.833], [5.924, 4.149, 18.252], [0.996, 0.645, 23.902], [0.994, 7.646, 23.912], [6.243, 7.645, 23.905], [9.86, 4.105, 20.25], [1.634, 2.096, 18.881], [2.461, 7.329, 19.054], [4.806, 4.144, 22.377], [8.645, 9.39, 21.894], [4.753, 4.105, 20.214], [4.701, 5.8, 18.069], [0.671, 2.396, 22.089], [4.806, 7.642, 22.378], [4.427, 2.708, 17.984], [8.345, 9.331, 19.817], [9.713, 0.668, 20.241], [6.673, 1.64, 14.934], [3.002, 7.901, 14.512], [8.568, 3.093, 16.306], [5.753, 0.542, 17.66], [2.266, 4.437, 19.52], [1.057, 8.043, 13.389], [1.159, 7.862, 16.763], [0.119, 3.875, 16.652], [2.478, 6.752, 11.981], [3.42, 7.338, 16.745], [2.76, 4.286, 13.171], [7.371, 10.172, 16.439], [10.169, 5.973, 18.359], [2.633, 3.434, 15.469], [2.624, 2.138, 12.565], [1.597, 9.735, 19.184], [0.474, 5.938, 16.173], [9.18, 1.216, 15.117], [2.442, 5.45, 16.38], [9.09, 5.552, 13.126]]}, "run_times": ["melt and quench of 2 cells with the learned potential PET-MAD, 64 runs (163 atoms): 2,431 to 6,362 s each on 4 vCPUs (AMD EPYC, Intel Xeon).", "r²SCAN relaxation, 128 runs (163 atoms): 152 to 1,458 s each on 16 vCPUs (AMD EPYC, Intel Xeon).", "HSE06 single point, 4 runs (163 atoms): 861 to 1,273 s each on 16 vCPUs (AMD EPYC, Intel Xeon)."]}